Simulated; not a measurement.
{"formula": "Na3U2HfN6", "space_group": "C2/m", "property": "band gap", "method": {"name": "HSE06, without phonons or spin–orbit coupling", "program": "The DFT code, with its own PAW data", "known_error": "We have no test on such magnets, and in our tests on four magnetic dioxides of actinides HSE06 missed the measured gap by 0.3 eV on average."}, "notes": ["HSE06 with spin–orbit coupling isn't set up here for magnets.", "Spin–orbit coupling, which is left out, splits a partly filled f shell, and may change this gap markedly.", "The remaining notes are on the crystal's structure and ground state.", "A partly filled 5f shell has several states in r²SCAN, and a calculation can end in one that is up to 0.1 eV per atom above the lowest, with another gap and another ranking of the magnetic orders. In our tests, r²SCAN's volumes for metals with moments on uranium ran from 4% too small to 7% too large. In our tests against measurement, r²SCAN bound U₂N₃ too strongly, by 0.12 to 0.15 eV per atom, though it had UN's formation energy right.", "The ground state's two gaps alone don't show whether spin–orbit coupling has inverted the bands.", "r²SCAN can give a metal moments that are too large, or that the real one lacks, and can choose the wrong order."], "caution": "The crystal's structure or ground state is in some doubt; see the notes after the results.", "structure": {"cell": {"a": 5.885, "b": 10.196, "c": 5.972, "beta": 109.14}, "sites": [["Na", "2a", 0, 0, 0], ["Na", "4g", 0, 0.3366, 0], ["U", "4h", 0, 0.1667, 0.5], ["Hf", "2d", 0, 0.5, 0.5], ["N", "4i", 0.2281, 0, 0.6874], ["N", "8j", 0.2295, 0.3328, 0.6868]], "relaxed_in": "r²SCAN", "starting_structure": "a calculated one from the Alexandria database"}, "values": {"band_gap_eV": 2.19, "gap_type": null, "least_direct_gap_eV": null, "band_gap_with_spin_orbit_eV": null, "sizes_of_the_largest_moments_within_atomic_spheres_μB": {"U": 0.95}}, "ground_state": {"method": "r²SCAN", "program": "dft", "energy_above_hull_meV_per_atom": 0, "band_gap_eV": 0.0, "band_gap_with_spin_orbit_eV": 0.06, "magnetic_order": "antiferromagnetic", "kind_of_order_is_decided_in_this_method": false}, "notes_on_the_results": {"notes": ["The band edges were sought over the whole zone, but the least direct gap wasn't.", "HSE06's state is the lowest that the DFT code found in a search among other orbitals, spin states and valences, in the ground state's cell and magnetic order.", "It lies 30 meV per atom below the state that HSE06 reaches without a search, which over the whole zone has no gap, or one under 0.05 eV.", "Atoms of U whose moments are alike in size in r²SCAN, at about 0.45 μB, have from 0.01 to 0.95 μB in it.", "Its electrons have less symmetry than the structure, which wasn't relaxed in that state.", "A distortion would probably widen the gap.", "The search can miss a lower state, and doesn't try orders of the charges or orbitals that need a larger cell.", "The gap is from a k-mesh of 50 points, and changes by under 1% on one of 147.", "The structure was relaxed as a metal's, since r²SCAN leaves it no gap.", "The remaining notes are on the crystal's structure and ground state.", "The ground state's moments on uranium are the spins alone, without the orbital moments that spin–orbit coupling brings. The real moments on uranium, and their order, may be quite different, and in many such metals they vanish.", "The magnetic order is undecided, since the lowest states are too close to rank with confidence.", "The ground state's Fermi level lies about 0.3 eV above a gap of about 1.0 eV, with 2 electrons between them for every 24 atoms. DFT can miss strong correlation in the 5f bands of uranium, so the real states at the Fermi level may be quite different."]}, "run_times": {"this_property": ["HSE06 single point (24 atoms, 50 k-points, spin-polarised): 50 s on 16 vCPUs (Intel Xeon).", "HSE06 search for a lower state of the electrons (24 atoms, 50 k-points, spin-polarised): 20 min on 16 vCPUs (Intel Xeon).", "HSE06 single point with a search for the band edges (24 atoms, 50 k-points, spin-polarised): 2.0 min on 16 vCPUs (Intel Xeon).", "HSE06 single point with a search for the band edges, on a denser k-mesh (24 atoms, 147 k-points, spin-polarised): 5.1 min on 16 vCPUs (Intel Xeon).", "HSE06 single point, repeated for the band edges of the state without a search (24 atoms, 50 k-points, spin-polarised): 86 s on 16 vCPUs (Intel Xeon).", "HSE06 single point for the band edges of the state without a search (24 atoms, 50 k-points, spin-polarised): 2.0 min on 16 vCPUs (Intel Xeon).", "Together these used 8.4 vCPU-hours."]}}